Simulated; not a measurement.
{"formula": "Bi3CuO6", "space_group": "P2/m", "property": "large polarons", "method": {"name": "r²SCAN, by Fröhlich's model and Feynman's solution of it, from the band masses, the Born charges and the vibrations at Γ", "program": "dft", "known_error": "In our tests on six simple semiconductors and halides, the electrons' coupling lay within 20% of the value that follows from measurements in five (listed by Devreese, arXiv:cond-mat/0004497) and was half of it in CuCl (whose measured phonon we took from memory), and holes, edges of d or f bands and compounds of Pb, Bi or Po weren't tested."}, "notes": ["Spin–orbit coupling is left out. Where the edge is made of the p, d or f levels of Bi, it can change a mass severalfold, and the other values change with the mass.", "Masses are in electron masses, at the polar phonons' energy from each band edge, and α is the Fröhlich coupling. The model leaves out short-range forces, which can trap a carrier whatever its α.", "Here k is in the reciprocal vectors of the cell that is given.", "The remaining notes are on the crystal's structure and ground state.", "r²SCAN binds monovalent Cu in oxides too weakly against divalent Cu and the metal, by about 0.1 eV for each Cu atom in our test against measurement. So it makes Cu₂O unstable against CuO and Cu, though the real one is stable.", "The ground state's two gaps alone don't show whether spin–orbit coupling has inverted the bands.", "r²SCAN puts Cu's and Ag's filled d levels too high, so such a compound's gap is typically 0.8 to 1.5 eV too narrow, and can close."], "caution": "Some of these results are doubtful; see the notes after them.", "structure": {"cell": {"a": 3.979, "b": 5.561, "c": 6.758, "beta": 102.42}, "sites": [["Bi", "1a", 0, 0, 0], ["Bi", "2n", 0.3716, 0.5, 0.7267], ["Cu", "1c", 0, 0, 0.5], ["O", "2j", 0.5, 0.2643, 0], ["O", "4o", 0.0799, 0.233, 0.3221]], "relaxed_in": "r²SCAN", "starting_structure": "a calculated one, made by putting other elements into a structure from the Materials Project or the Crystallography Open Database and relaxing it with the learned potential PET-OMat"}, "values": {"electron_frohlich_coupling": null, "electron_polaron_binding_meV": null, "electron_polaron_mass_m_e": null, "hole_frohlich_coupling": null, "hole_polaron_binding_meV": null, "hole_polaron_mass_m_e": null, "mean_longitudinal_polar_phonon_meV": null}, "ground_state": {"method": "r²SCAN", "program": "dft", "energy_above_hull_meV_per_atom": 56, "magnetic_order": "none"}, "notes_on_the_results": {"notes": ["A polar vibration is so soft that the coupling depends on small errors in the forces. The lowest polar one lies at 14 cm⁻¹, and its kinetic energy is 85% Bi and 13% O. Adding (2.5 meV)² to the square of each vibration's energy changes the coupling by more than our limit of 8%.", "ε∞ is 7.98 and ε₀ is too large to be sure of, and 1/ε∞ − 1/ε₀, as a mean over directions, is 0.114. The longitudinal polar modes that screen most lie between 5 and 70 meV. One mean stands for them only roughly. Of all this, only ε∞ counts as a value.", "Electrons, at the zone-boundary point k = (0.5, 0.5, 0): the conductivity mass is 3.3, and α uses ⟨√m⟩² = 3.9. Summed over the polar modes, α is 5.35, and with a mean phonon of 30 meV the length √(ħ/2mω) is 5.7 Å. The polaron is bound by 175 meV, and its mass is 33. With the band's anisotropy, the coupling is taken to add to the polaron's mass as α = 6.56 would in a round band. By direction and band, the masses run from about 1.8 to 17 or more, so one mass stands for them only roughly. The polaron's mass is unsure, since at so strong a coupling it rises steeply with any error in α, and the carrier may trap itself. Another valley at the zone-boundary point k = (0, 0.5, 0.5), 0.12 eV further from the gap, is left out. None of these numbers for the electrons counts as a value, since they rest on that soft vibration.", "Holes, at a point near k = (0.5, 0.2, 0): the conductivity mass is 2.3, and α uses ⟨√m⟩² = 2.5. Summed over the polar modes, α is 4.27, and with a mean phonon of 30 meV the length √(ħ/2mω) is 7.2 Å. The polaron is bound by 135 meV, and its mass is 7.9. With the band's anisotropy, the coupling is taken to add to the polaron's mass as α = 4.75 would in a round band. By direction and band, the masses run from about 1.4 to 4.5 or more, so one mass stands for them only roughly. None of these numbers for the holes counts as a value, since they rest on that soft vibration, and since in r²SCAN another valley at the zone-boundary point k = (0, 0.5, 0.5), or a flat stretch of the band, lies within 0.05 eV of their edge, and the model leaves that out.", "The lowest vibration at Γ, at 14 cm⁻¹, is too near zero to tell whether the crystal would distort.", "With so narrow a calculated gap, ε∞ and a light band's mass can be far off, and the polarons' values with them.", "The remaining notes are on the crystal's structure and ground state.", "The crystal's relaxation began in space group P-1 with 10 atoms in the primitive cell, and ended within 0.03 Å of the higher symmetry of space group P2/m."]}, "run_times": {"this_property": ["r²SCAN DFPT Γ-point phonons, permittivity and Born charges with their ground state (10 atoms, 300 k-points, 1,200-point k-mesh for the field's response in a reduced basis): 30 min on 16 vCPUs (Intel Xeon).", "r²SCAN single point with band energies, 2 runs (10 atoms, 144 k-points): 8 s (bands at 392 k-points) and 10 s (bands at 189 k-points) on 16 vCPUs (AMD EPYC).", "r²SCAN single point with band energies, 6 runs (10 atoms, 144 k-points): from 8 s (bands at 7 k-points) to 15 s (bands at 30 k-points) on 4 vCPUs (AMD EPYC), summing to 73 s.", "Together these used 8.1 vCPU-hours."]}}